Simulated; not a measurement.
{"formula": "C2H9Cl2NNiO4", "space_group": "P2_1", "property": "electric field gradients and quadrupole couplings", "method": {"name": "r²SCAN+U+rVV10 (U = 2.4 eV on Ni)", "program": "our DFT code", "known_error": "In our tests on 74 crystals, none a known magnet or with a U, 83 quadrupole couplings lay typically 10% from the measured ones, but small ones can be far off, and in four salts with nearly degenerate d orbitals Fe's Mössbauer splittings were mostly 1.6 to 3 times too large."}, "notes": ["The gradients are for atoms at rest. Vzz is the tensor's principal value of largest size. A coupling is the size of eQVzz/h, for the isotope's tabulated quadrupole moment Q (Stone, IAEA, INDC(NDS)-0833, 2021). A site's number counts its element's sites in the structure's order.", "The gradient at Ni is less sure than the known error says. In our repeats of gradients over 0.3 × 10²¹ V/m² that passed our other checks, our DFT code's and VASP's sizes differed by over a quarter at 17 of 48 sites of Ni and 12 of 44 of Ir, against 4% of all others.", "The gradients are those of the magnetic state, whose order, uneven filling of the orbitals or slight distortion can give a site a gradient or an asymmetry that the structure's symmetry forbids. Where it makes a site's atoms differ, the largest is given. An NQR line leaves out the hyperfine field of that order, which would split it.", "Our tests had no ²H, and no ¹⁴N in a molecule. Where water or a CH₃, NH₃ or NH₄ group turns, a measured coupling is an average, and can be far smaller.", "The remaining notes are on the crystal's structure and ground state.", "In our tests on oxides of divalent Mn or Ni, the gap in r²SCAN with a U was mostly too narrow, by up to 1.8 eV.", "r²SCAN+U+rVV10 can choose the wrong magnetic order, or give one to a crystal that really has none."], "caution": "Some of these results are doubtful; see the notes after them.", "values": {"sites": {"N": {"Vzz_1e21_V_per_m2": 1.84, "asymmetry": 0.28, "isotope": "14N", "quadrupole_coupling_size_MHz": 0.907, "highest_NQR_line_MHz": 0.745}, "H1": {"Vzz_1e21_V_per_m2": 2.82, "asymmetry": 0.02, "isotope": "2H", "quadrupole_coupling_size_MHz": 0.195, "highest_NQR_line_MHz": 0.147}, "H2": {"Vzz_1e21_V_per_m2": 3.7, "asymmetry": 0.13, "isotope": "2H", "quadrupole_coupling_size_MHz": 0.255, "highest_NQR_line_MHz": 0.2}, "H3": {"Vzz_1e21_V_per_m2": 3.79, "asymmetry": 0.12, "isotope": "2H", "quadrupole_coupling_size_MHz": 0.262, "highest_NQR_line_MHz": 0.205}, "H4": {"Vzz_1e21_V_per_m2": 3.01, "asymmetry": 0.04, "isotope": "2H", "quadrupole_coupling_size_MHz": 0.208, "highest_NQR_line_MHz": 0.158}, "H5": {"Vzz_1e21_V_per_m2": 2.97, "asymmetry": 0.04, "isotope": "2H", "quadrupole_coupling_size_MHz": 0.205, "highest_NQR_line_MHz": 0.156}, "H6": {"Vzz_1e21_V_per_m2": 2.61, "asymmetry": 0.08, "isotope": "2H", "quadrupole_coupling_size_MHz": 0.181, "highest_NQR_line_MHz": 0.139}, "H7": {"Vzz_1e21_V_per_m2": 3.65, "asymmetry": 0.1, "isotope": "2H", "quadrupole_coupling_size_MHz": 0.252, "highest_NQR_line_MHz": 0.195}, "H8": {"Vzz_1e21_V_per_m2": 2.62, "asymmetry": 0.08, "isotope": "2H", "quadrupole_coupling_size_MHz": 0.181, "highest_NQR_line_MHz": 0.14}, "H9": {"Vzz_1e21_V_per_m2": 3.17, "asymmetry": 0.1, "isotope": "2H", "quadrupole_coupling_size_MHz": 0.219, "highest_NQR_line_MHz": 0.17}, "Ni": {"Vzz_1e21_V_per_m2": 3.29, "asymmetry": 0.11, "isotope": "61Ni", "quadrupole_coupling_size_MHz": 12.9, "highest_NQR_line_MHz": 6.45}, "C1": {"Vzz_1e21_V_per_m2": 4.1, "asymmetry": 0.27}, "C2": {"Vzz_1e21_V_per_m2": 3.71, "asymmetry": 0.35}, "O1": {"Vzz_1e21_V_per_m2": -14.9, "asymmetry": 0.63, "isotope": "17O", "quadrupole_coupling_size_MHz": 9.2, "highest_NQR_line_MHz": 2.59}, "O2": {"Vzz_1e21_V_per_m2": -11.0, "asymmetry": 0.76, "isotope": "17O", "quadrupole_coupling_size_MHz": 6.83, "highest_NQR_line_MHz": 1.88}, "O3": {"Vzz_1e21_V_per_m2": -12.3, "asymmetry": 0.85, "isotope": "17O", "quadrupole_coupling_size_MHz": 7.64, "highest_NQR_line_MHz": 2.07}, "O4": {"Vzz_1e21_V_per_m2": -10.9, "asymmetry": 0.98, "isotope": "17O", "quadrupole_coupling_size_MHz": 6.74, "highest_NQR_line_MHz": 1.79}, "Cl1": {"Vzz_1e21_V_per_m2": 3.75, "asymmetry": 0.04, "Vzz_axis": "at 76° to the line to its nearest atom, an H", "isotope": "35Cl", "quadrupole_coupling_size_MHz": 7.4, "highest_NQR_line_MHz": 3.7}, "Cl2": {"Vzz_1e21_V_per_m2": 7.0, "asymmetry": 0.59, "Vzz_axis": "towards a neighbouring Ni", "isotope": "35Cl", "quadrupole_coupling_size_MHz": 13.8, "highest_NQR_line_MHz": 7.31}}}, "structure": {"cell": {"a": 8.127, "b": 5.372, "c": 8.282, "beta": 90.51}, "sites": [["N", "2a", 0.1594, 0, 0.3622], ["H", "2a", 0.0751, 0.8752, 0.3153], ["H", "2a", 0.0978, 0.5261, 0.0325], ["H", "2a", 0.1217, 0.6845, 0.8746], ["H", "2a", 0.1298, 0.1749, 0.3211], ["H", "2a", 0.1452, 0.0004, 0.4855], ["H", "2a", 0.3479, 0.7323, 0.3417], ["H", "2a", 0.373, 0.8124, 0.7188], ["H", "2a", 0.4156, 1.0337, 0.3922], ["H", "2a", 0.4704, 0.9071, 0.8729], ["Ni", "2a", 0.2866, 0.2529, 0.8371], ["C", "2a", 0.3292, 0.9293, 0.3167], ["C", "2a", 0.3623, 0.9849, 0.1411], ["O", "2a", 0.1671, 0.5479, 0.938], ["O", "2a", 0.2547, 0.1048, 0.0639], ["O", "2a", 0.4304, 0.9563, 0.7646], ["O", "2a", 0.5032, 0.4129, 0.9178], ["Cl", "2a", 0.0374, 0.0185, 0.7503], ["Cl", "2a", 0.2716, 0.4719, 0.5897]], "relaxed_in": "r²SCAN+U+rVV10 (U = 2.4 eV on Ni)", "starting_structure": "a measured one from the Crystallography Open Database"}, "ground_state": {"method": "r²SCAN+U+rVV10", "program": "our DFT code", "energy_above_hull_meV_per_atom": 66, "magnetic_order": "ferromagnetic", "kind_of_order_is_decided_in_this_method": false}, "notes_on_the_results": {"notes": ["By Löwdin's projections, Cl1's p orbital along the axis of Vzz holds 1.85 electrons, and the two across it 1.88 each on average; Cl2's p orbital along the axis of Vzz holds 1.83 electrons, and the two across it 1.93 each on average. These counts move charge from anions to cations, so they compare only between sites with like neighbours, and to about 0.03 electron. In our tests an imbalance of under 0.2 electron followed the gradient poorly.", "Where the asymmetry is near 1, Vzz's sign and axis say little.", "The remaining notes are on the crystal's structure and ground state.", "The magnetic order is undecided, since the lowest states are too close to rank with confidence.", "The gap depends on the order: in r²SCAN+U+rVV10 and on the same k-points, another state, with opposed spins and no net moment, has a gap that is 0.09 eV wider."]}, "run_times": {"this_property": ["Our DFT code, r²SCAN+U+rVV10 single point with electric field gradients (38 atoms, 120 k-points, spin-polarised): 56 s on 16 vCPUs (AMD EPYC).", "Our DFT code, r²SCAN+U+rVV10 single point (38 atoms, 120 k-points, spin-polarised): 1.8 min on 16 vCPUs (AMD EPYC).", "Together these used 44 vCPU-minutes."]}}